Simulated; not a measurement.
{"formula": "CsLaZnTe3", "space_group": "Cmcm", "property": "Seebeck coefficient against doping and temperature", "of": {"carriers": "holes"}, "method": {"name": "Boltzmann equation at a constant relaxation time, on HSE06's bands with spin–orbit coupling, as our own script fitted them to its levels and r²SCAN's", "program": "The DFT code and BoltzTraP2 26.3.1", "known_error": "In our only tests with gaps over 1 eV in r²SCAN, on three oxides and TiCoSb, whose gaps reach 2.2 eV, it fell short of all 14 measured coefficients, typically by a third. Our checks add no k-points between the lines that a note describes, so a value can occasionally be off by several times what they show, above all where many bands cross near an edge, as in a supercell."}, "notes": ["Each mass is that of one parabolic band with as many holes and the same conductivity or Seebeck coefficient.", "The values without an axis are for grains of all orientations side by side.", "While one sign of carrier conducts, the coefficient depends on how the relaxation time changes with energy, and not on its length. The second set of values has scattering in proportion to the density of states, which in doped crystals missed measurements by more, nearly always falling short, and sometimes had the wrong sign.", "The highest power factor is sought among the dopings of 10¹⁷ to 10²¹ per cm³ that give the coefficient the carriers' own sign, and leave the Fermi level within 0.5 eV of the gap.", "Doping only moves the Fermi level in the static crystal's bands, which is crude at 10²¹ per cm³. Phonon drag and polarons are left out, and whether the crystal can be so doped or so heated isn't calculated.", "The remaining notes are on the crystal's structure and ground state.", "The gap in r²SCAN+rVV10 is typically 20 to 30% too narrow, by our tests.", "With spin–orbit coupling a gap in r²SCAN+rVV10 is usually too narrow, so it needn't be nearer the real one than the gap without."], "structure": {"cell": {"a": 4.548, "b": 16.606, "c": 12.138}, "sites": [["Cs", "4c", 0, 0.2582, 0.25], ["La", "4a", 0, 0, 0], ["Zn", "4c", 0, 0.5414, 0.25], ["Te", "4c", 0, 0.9426, 0.25], ["Te", "8f", 0, 0.3723, 0.5671]], "relaxed_in": "r²SCAN+rVV10", "starting_structure": "a measured one from the Crystallography Open Database"}, "values": {"net_doping_per_cm3": [1e+18, 1e+19, 1e+20, 1e+21], "seebeck_coefficient_microvolt_per_K": {"300 K": [453, 263, 117, 34], "600 K": [577, 381, 201, 68], "900 K": [645, 447, 257, 99]}, "seebeck_coefficient_with_scattering_by_density_of_states_microvolt_per_K": {"300 K": [374, 184, 42, 4], "600 K": [483, 287, 111, 15], "900 K": [553, 356, 168, 36]}, "seebeck_coefficient_by_axis_microvolt_per_K": {"a": {"300 K": [456, 265, 118, 35], "600 K": [579, 383, 202, 69], "900 K": [647, 449, 258, 100]}, "b": {"300 K": [453, 264, 120, 35], "600 K": [584, 388, 210, 67], "900 K": [651, 453, 262, 94]}, "c": {"300 K": [444, 255, 113, 24], "600 K": [565, 369, 188, 59], "900 K": [632, 435, 245, 95]}}, "conductivity_over_relaxation_time_1e18_per_ohm_m_s": {"300 K": [0.048, 0.46, 3.7, 20], "600 K": [0.034, 0.34, 3.0, 18], "900 K": [0.026, 0.26, 2.4, 16]}, "conductivity_over_relaxation_time_by_axis_1e18_per_ohm_m_s": {"a": {"300 K": [0.1, 0.99, 8.1, 44], "600 K": [0.074, 0.73, 6.6, 40], "900 K": [0.057, 0.56, 5.3, 37]}, "b": {"300 K": [0.015, 0.14, 1.2, 7.6], "600 K": [0.011, 0.11, 0.98, 6.7], "900 K": [0.0086, 0.086, 0.81, 5.8]}, "c": {"300 K": [0.026, 0.25, 1.9, 7.9], "600 K": [0.017, 0.17, 1.5, 7.5], "900 K": [0.012, 0.12, 1.1, 6.9]}}, "undoped_seebeck_coefficient_microvolt_per_K": {"900 K": -307}, "undoped_seebeck_coefficient_with_scattering_by_density_of_states_microvolt_per_K": {"900 K": -358}, "undoped_seebeck_coefficient_by_axis_microvolt_per_K": {"a": {"900 K": -338}, "b": {"900 K": 516}, "c": {"900 K": -458}}, "undoped_conductivity_over_relaxation_time_1e18_per_ohm_m_s": {"900 K": 1.9e-05}, "undoped_conductivity_over_relaxation_time_by_axis_1e18_per_ohm_m_s": {"a": {"900 K": 4.4e-05}, "b": {"900 K": 3.6e-06}, "c": {"900 K": 1.1e-05}}, "undoped_carriers_of_each_sign_per_cm3": {"900 K": 290000000000000.0}, "fermi_level_below_the_valence_band_top_eV": {"300 K": [-0.07, -0.01, 0.08, 0.27], "600 K": [-0.21, -0.09, 0.04, 0.25], "900 K": [-0.39, -0.21, -0.02, 0.23]}, "conductivity_mass_in_electron_masses": {"300 K": [0.59, 0.61, 0.76, 1.4], "600 K": [0.83, 0.84, 0.94, 1.6], "900 K": [1.1, 1.1, 1.2, 1.7]}, "seebeck_mass_in_electron_masses": {"300 K": [0.73, 0.76, 0.94, 1.1], "600 K": [0.96, 0.97, 1.0, 1.2], "900 K": [1.1, 1.1, 1.1, 1.2]}, "highest_power_factor_over_relaxation_time_1e10_W_per_m_K2_s": {"300 K": 5.2, "600 K": 13, "900 K": 20}, "doping_at_that_power_factor_per_cm3": {"300 K": 1e+20, "600 K": 2e+20, "900 K": 4e+20}, "seebeck_coefficient_at_that_power_factor_microvolt_per_K": {"300 K": 102, "600 K": 148, "900 K": 164}, "gap_of_these_bands_eV": 2.04}, "ground_state": {"method": "r²SCAN+rVV10", "program": "dft", "energy_above_hull_meV_per_atom": 0, "magnetic_order": "none"}, "notes_on_the_results": {"notes": ["The bands are r²SCAN's, corrected by a fit to HSE06's own levels at 48 k-points. Near the edges the fit misses a point that is left out of it by about 14 meV, on average.", "The bands have a gap of 2.04 eV, against a gap of 1.77 eV in r²SCAN with spin–orbit coupling. HSE06 places f bands only roughly, so these results would be unreliable if the narrow f bands of La lay near a band edge, which this calculation doesn't tell.", "The sums count the calculated bands' states within 1.2 eV of the band edges, with BoltzTraP2's limit on the Fermi function's argument (fd._FD_XMAX) set to 60. For the second set, our script finds the mean squared velocity at each energy in bins of 0.005 meV, on up to eight randomly shifted k-meshes.", "BoltzTraP2 interpolated the bands from 549 k-points that symmetry leaves distinct, and misses further points near the edges by about 2 meV. The crystal's lattice planes lie up to 12.1 Å apart, so each k-point near a band edge was put on a line of 16 across the zone, at right angles to those planes. As a check, the sums were repeated with lines of half as many, and with a Fourier series that is smoother from one line to the next, each time with other random shifts. That changes the given tables of Seebeck coefficients and conductivities by 2% or less, with a coefficient's size taken as at least 86 μV/K and at most 500.", "The undoped values hang on the gap, and the coefficient above all on the assumption that electrons and holes have the same relaxation time. At 900 K they hold only for a perfect crystal, since a real one's defects can outnumber so few carriers. At 300 and 600 K so few carriers cross the gap that they aren't given."]}, "run_times": {"this_property": ["r²SCAN single point, 2 runs (12 atoms): 24 s (24 k-points) and 29 s (96 k-points) on 4 vCPUs.", "r²SCAN single point with band energies (12 atoms, 24 k-points, bands at 48 k-points): 12 s on 16 vCPUs (AMD EPYC).", "r²SCAN single point with band energies (12 atoms, 24 k-points, bands at 4 k-points): 14 s on 4 vCPUs (AMD EPYC).", "r²SCAN+SOC single point with band energies, 12 runs (12 atoms, 24 k-points): from 11 s (bands at 4 k-points) to 69 s (bands at 73 k-points) on 16 vCPUs, summing to 9.0 min.", "Gaussian-process model of a hybrid's correction to the bands, 4 runs: 2 to 4 s each on 4 vCPUs (Intel Xeon), summing to 10 s.", "HSE06+SOC single point with band energies, 3 runs (12 atoms, 10 k-points, light settings): from 2.6 min to 3.4 min (both of those: bands at 9 k-points) on 32 vCPUs (AMD EPYC), summing to 8.8 min.", "HSE06+SOC single point with band energies (12 atoms, 10 k-points, bands at 12 k-points, light settings): 2.1 min on 32 vCPUs (Intel Xeon).", "BoltzTraP2, band interpolation and Boltzmann transport, 3 runs (12 atoms, 11 bands): from 9 s (289 irreducible k-points) to 18 s (549 irreducible k-points) on 4 vCPUs (AMD EPYC), summing to 39 s.", "Together these used 8.4 vCPU-hours."]}}